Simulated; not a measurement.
{"formula": "HfTi2Al3", "space_group": "Cmmm", "property": "electric field gradients and quadrupole couplings", "method": {"name": "r²SCAN", "program": "dft", "known_error": "In our tests on 74 crystals, none a known magnet or with a U, 83 quadrupole couplings lay typically 10% from the measured ones, but small ones can be far off, and in four salts with nearly degenerate d orbitals Fe's Mössbauer splittings were mostly 1.6 to 3 times too large."}, "notes": ["The gradients are for atoms at rest. Vzz is the tensor's principal value of largest size. A coupling is the size of eQVzz/h, for the isotope's tabulated quadrupole moment Q (Stone, IAEA, INDC(NDS)-0833, 2021). A site's number counts its element's sites in the structure's order.", "Spin–orbit coupling is left out, which can move the gradients at and beside Hf. In our tests it moved some heavy elements' by next to nothing, and Bi's in Bi₂Se₃ by over half.", "The gradients are those of the magnetic state, whose order, uneven filling of the orbitals or slight distortion can give a site a gradient or an asymmetry that the structure's symmetry forbids. Where it makes a site's atoms differ, the largest is given. An NQR line leaves out the hyperfine field of that order, which would split it."], "caution": "Some of these results are doubtful; see the notes after them.", "values": {"sites": {"Hf": {"Vzz_1e21_V_per_m2": 6.75, "asymmetry": 0.13, "isotope": "177Hf", "quadrupole_coupling_size_MHz": 550, "highest_NQR_line_MHz": 118}, "Ti": {"Vzz_1e21_V_per_m2": 2.44, "asymmetry": 0.01, "isotope": "49Ti", "quadrupole_coupling_size_MHz": 14.6, "highest_NQR_line_MHz": 3.12}, "Al1": {"Vzz_1e21_V_per_m2": -2.42, "asymmetry": 0.47, "Vzz_axis": "along c", "isotope": "27Al", "quadrupole_coupling_size_MHz": 8.59, "highest_NQR_line_MHz": 2.47}, "Al2": {"Vzz_1e21_V_per_m2": -2.44, "asymmetry": 0.21, "Vzz_axis": "along c", "isotope": "27Al", "quadrupole_coupling_size_MHz": 8.65, "highest_NQR_line_MHz": 2.57}}}, "structure": {"cell": {"a": 4.064, "b": 12.174, "c": 4.116}, "sites": [["Hf", "2a", 0, 0, 0], ["Ti", "4i", 0, 0.3281, 0], ["Al", "2c", 0.5, 0, 0.5], ["Al", "4j", 0, 0.1689, 0.5]], "relaxed_in": "r²SCAN", "starting_structure": "a calculated one from the Alexandria database"}, "ground_state": {"method": "r²SCAN", "program": "dft", "energy_above_hull_meV_per_atom": 38, "magnetic_order": "antiferromagnetic"}, "notes_on_the_results": {"notes": ["By Löwdin's projections, Al1's p orbital along the axis of Vzz holds 0.95 electrons, and the two across it 0.74 each on average; Al2's p orbital along the axis of Vzz holds 0.98 electrons, and the two across it 0.76 each on average. These counts move charge from anions to cations, so they compare only between sites with like neighbours, and to about 0.03 electron. In our tests such counts followed large changes of a gradient, but not always those of about 10%.", "At Hf and Ti, a coarser mesh of k-points may change the gradient by up to a quarter, or by 0.04 × 10²¹ V/m² where it is small.", "The remaining notes are on the crystal's structure and ground state.", "DFT often gives a metal weak moments that the real one lacks, so this one's may not be real."]}, "run_times": {"this_property": ["r²SCAN single point with electric field gradients, 2 runs (12 atoms, spin-polarised): 20 s (432 k-points) and 48 s (968 k-points) on 16 vCPUs (AMD EPYC).", "r²SCAN single point (12 atoms, 432 k-points, spin-polarised): 23 s on 16 vCPUs (AMD EPYC).", "Together these used 24 vCPU-minutes."]}}